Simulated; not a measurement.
{"formula": "Sc3Si", "space_group": "Pnma", "property": "orbital make-up of the electronic states", "method": {"name": "r²SCAN, with Löwdin's projections of the states", "program": "our DFT code", "known_error": "In our tests on 61 crystals, our DFT code and VASP agreed within 0.05 eV on a centre and 1 point on a share nine times in ten, but another choice of orbitals often changes a share by 10 to 60% of itself, and typically moves a centre by 0.1 eV, or by 0.3 for an early metal's d and 0.7 for a metal's p."}, "notes": ["Our DFT code projects the states on free atoms' orbitals, made orthogonal by Löwdin's method, and our own script averages over energy, so counts and shares are approximate.", "A shell's centre is the mean energy of the middle 80% of its filled states, over all its element's atoms, and its marks are the means around their 10% and 90% points. Its count includes its share of the bonds, so a formally empty shell has one too.", "Energies are from the Fermi level, and states are counted down to −17 eV. A shell may have gaps between its marks, so its centre is a mean and needn't be a level. Weight in a distant band can pull a mark far out, and the centre too.", "Densities of states are of both spins, and are converged to about 5%, except beside narrow peaks and in dips. Those at the Fermi level are averaged over about 0.1 eV, so beside a steep edge they take in its tail.", "The rest of the states lies in shells that aren't named, such as most elements' outer s, or in no orbital, as between the atoms. Most metals' empty p shells aren't projected on, so their neighbours' counts and shares take in part of that weight.", "The d shell of Sc is wide enough to take in part of the neighbours' states, so its weight in the filled states and at the Fermi level can be too high.", "The remaining notes are on the crystal's structure and ground state.", "r²SCAN can give a metal moments that are too large, or that the real one lacks, and can choose the wrong order."], "caution": "The crystal's structure or ground state is in some doubt; see the notes after the results.", "values": {"filled_shells": {"Sc 3d": {"electrons_per_atom": 1.8, "centre_eV": -1.26, "lower_mark_eV": -4.0, "upper_mark_eV": -0.3}, "Si 3p": {"electrons_per_atom": 3.5, "centre_eV": -2.57, "lower_mark_eV": -3.9, "upper_mark_eV": -1.3}}, "states_at_the_fermi_level_per_eV_per_atom": 0.55, "mean_states_per_eV_per_atom_in_ranges_from_the_fermi_level": {"−1.5 to 0 eV": 0.83, "−0.3 to 0 eV": 0.64, "0 to 0.3 eV": 0.85, "0 to 1.5 eV": 1.12}, "shares_at_the_fermi_level_percent": {"Sc 3d": 85, "Si 3p": 4, "the rest": 11}, "states_at_the_fermi_level_per_eV_per_atom_of_its_element": {"Sc 3d": 0.63, "Si 3p": 0.083}}, "structure": {"cell": {"a": 7.218, "b": 8.44, "c": 5.744}, "sites": [["Sc", "4c", 0.0319, 0.25, 0.117], ["Sc", "8d", 0.1759, 0.0536, 0.6531], ["Si", "4c", 0.3803, 0.25, 0.9339]], "relaxed_in": "r²SCAN", "starting_structure": "a calculated one from the Alexandria database"}, "ground_state": {"method": "r²SCAN", "program": "our DFT code", "energy_above_hull_meV_per_atom": 47, "magnetic_order": "antiferromagnetic"}, "notes_on_the_results": {"notes": ["Within 1.5 eV of the Fermi level the density of states, per eV and atom and averaged over about 0.1 eV, is highest (1.42) at +0.45 eV. Within 1.5 eV of the Fermi level it is lowest (0.12) at the lower end of that range.", "The remaining notes are on the crystal's structure and ground state.", "In its magnetic order, a distortion shifts atoms by up to 0.02 Å, which is averaged out in the structure that is given."]}, "run_times": {"this_property": ["Our DFT code, r²SCAN single point with density of states, 2 runs (32 atoms, 80 k-points, 8×8×8 k-mesh for the density of states, spin-polarised): 5.2 to 12 min each on 16 vCPUs (AMD EPYC)."]}}